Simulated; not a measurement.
{"formula": "Y3MnPd12", "space_group": "P4/mmm", "property": "magnetic ground state among collinear orders", "method": {"name": "r²SCAN", "program": "dft", "known_error": "On metals of V to Ni other than oxides and halides in our tests, it told rightly whether a magnet has a net moment or is an antiferromagnet in 82 of 96, made strong magnets' net moments 14% too large on average, and gave moments to 13 of 22 that have no magnetic order. Its competing phases and elements may have used any of our builds. Put on one zero, their energies agreed within 0.13 meV per atom in nine of ten, but about one magnetic run in fifty ended in another state."}, "notes": ["The moments are spins alone, and a site's is that within a sphere whose radius is about 0.4 of its atom's shortest bond.", "A label such as Pd2 counts that element's sites, in the structure's order.", "Plain r²SCAN's moments in the antiferromagnetic metals that we tested were about right where the measured ones are large, but 1 to 2 μB too high where those are about 2 μB or less. Plain r²SCAN also gives moments, small or large, to many metals that have no magnetic order."], "caution": "Some of these results are doubtful; see the notes after them.", "structure": {"cell": {"a": 4.069, "c": 16.053}, "sites": [["Y", "1a", 0, 0, 0], ["Y", "2g", 0, 0, 0.2569], ["Mn", "1b", 0, 0, 0.5], ["Pd", "1c", 0.5, 0.5, 0], ["Pd", "1d", 0.5, 0.5, 0.5], ["Pd", "2h", 0.5, 0.5, 0.2563], ["Pd", "4i", 0, 0.5, 0.1282], ["Pd", "4i", 0, 0.5, 0.3852]], "relaxed_in": "r²SCAN", "starting_structure": "a calculated one from the Alexandria database"}, "values": {"magnetic_order": "antiferromagnetic", "kind_of_order_is_decided_in_this_method": false, "net_moment_μB_per_formula_unit": 0.0, "site_moments_μB": {"Mn": [4.21, -4.21], "Pd2": [0.14, -0.14], "Pd5": [0.1, -0.1]}, "list_of_orders": [{"order": "the ground state's order (spins opposed in none of the Mn–Mn pairs at 4.07 Å and all at 16.05 Å)", "energy_meV_per_magnetic_atom": -2.8}, {"order": "parallel spins", "energy_meV_per_magnetic_atom": 0}, {"order": "spins opposed in half of the Mn–Mn pairs at 4.07 Å and none at 16.05 Å", "energy_meV_per_magnetic_atom": 12.0}, {"order": "spins opposed in half of the Mn–Mn pairs at 4.07 Å and all at 16.05 Å", "energy_meV_per_magnetic_atom": 14.9}, {"order": "spins opposed in all of the Mn–Mn pairs at 4.07 Å and all at 16.05 Å", "energy_meV_per_magnetic_atom": 55}]}, "ground_state": {"method": "r²SCAN", "program": "dft", "energy_above_hull_meV_per_atom": 15}, "notes_on_the_results": {"notes": ["By their coarse meshes of k-points, the list's energies can be several meV off.", "The magnetic order is undecided, since the lowest states are too close to rank with confidence. One of them has a net moment of 4.7 μB per formula unit, and the values are for another. Spins are parallel out to 14.67 Å, and opposed in all of the Mn–Mn pairs at 16.05 Å and in none at 16.28 Å. The spins form alternating (001) layers, 16.1 Å apart.", "This is the lowest state found from seven collinear starts. The list's distances and energies, per Mn, are from rougher runs with fewer k-points, on the structure relaxed from parallel spins. With the full k-points, and relaxed only where that promised a gain, this state lies 0.8 meV per Mn below parallel spins. Relaxing this order promised next to no gain, so its structure is the one to which the parallel start relaxed. The list leaves out further states, from +15.5 up."]}}